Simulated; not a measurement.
{"formula": "LaAlO3", "space_group": "Imma", "property": "dielectric response", "method": {"name": "r²SCAN perturbation theory, at 0 K", "program": "dft", "known_error": "In our tests against measurements, in r²SCAN, electronic permittivities of main-group and closed-shell compounds were typically 4% too high (65 crystals), and static ones from 20 to 40 were 16% off (20, mostly measured at room temperature)."}, "notes": ["The indices and the reflectance, at normal incidence, hold well below the gap and above the vibrations, and the polarisability is by Clausius and Mossotti's relation. A single permittivity is a mean over directions, and the single index and the reflectance follow from the mean electronic permittivity. The principal indices are listed lowest first, and the birefringence is their spread.", "Tensors have x along a and y in the plane of a and b, and a Born tensor is that of the atom at its site's listed position, with a row for each direction of the field. An element's sites are numbered in the structure's order.", "The listed frequencies are harmonic, at Γ and transverse, with each degenerate set given once. Stability away from Γ wasn't calculated.", "The remaining notes are on the crystal's structure and ground state.", "The gap in r²SCAN is typically 20 to 30% too narrow, by our tests."], "caution": "Some of these results are doubtful; see the notes after them.", "structure": {"cell": {"a": 5.36, "b": 7.572, "c": 5.374}, "sites": [["La", "4e", 0, 0.25, 0.4993], ["Al", "4a", 0, 0, 0], ["O", "4e", 0, 0.25, 0.9641], ["O", "8g", 0.25, 0.0183, 0.25]], "relaxed_in": "r²SCAN", "starting_structure": "a calculated one from the Materials Project"}, "values": {"static_permittivity": 26.9, "electronic_permittivity": 4.4, "ionic_permittivity": 22.5, "refractive_index": 2.1, "principal_refractive_indices": [2.09, 2.095, 2.107], "birefringence": 0.017, "reflectance_below_the_gap": 0.126, "electronic_polarisability_Å3_per_formula_unit": 6.91, "static_permittivity_tensor": [[28.3, 0, 0], [0, 26.5, 0], [0, 0, 25.7]], "electronic_permittivity_tensor": [[4.39, 0, 0], [0, 4.37, 0], [0, 0, 4.44]], "born_charges_e": [{"site": "La", "mean": 4.41, "tensor": [[4.39, 0, 0], [0, 4.34, 0], [0, 0, 4.51]]}, {"site": "Al", "mean": 2.95, "tensor": [[2.93, 0, 0], [0, 2.96, 0.16], [0, -0.15, 2.96]]}, {"site": "O1", "mean": -2.45, "tensor": [[-2.41, 0, 0], [0, -2.42, 0], [0, 0, -2.52]]}, {"site": "O2", "mean": -2.46, "tensor": [[-2.46, 0, 0.04], [0, -2.43, 0], [0.03, 0, -2.48]]}], "infrared_active_frequencies_cm-1": [168, 173, 182, 302, 341, 423, 424, 426, 491, 492, 641, 645, 652], "permittivity_that_each_adds": [6.48, 5.88, 5.5, 0.0, 0.0, 1.39, 1.41, 1.5, 0.01, 0.0, 0.1, 0.1, 0.09], "other_optical_frequencies_cm-1": [15, 45, 140, 143, 144, 161, 314, 464, 465, 470, 477, 483, 494, 767], "highest_polar_longitudinal_frequency_cm-1": 730}, "measured": ["The measured static permittivity is 24, at room temperature, from the impedance's dependence on length, on a single crystal, for the crystal whose published structure has space group R-3c (Cohn et al., arXiv:cond-mat/0411085, 2004).", "The measured refractive index is 2, for light of 1,240 nm, by spectroscopic ellipsometry, on a single crystal, for the crystal whose published structure has space group R-3c (Nepomniashchaia et al., Optical Materials Express, 2022).", "A static permittivity can change greatly with temperature where a phonon is soft.", "An index that is measured with visible or near-infrared light lies above its long-wavelength limit, and the more so the nearer the light is to the gap.", "Measured on LaAlO3 (phase not stated): electronic permittivity 4.", "Measured on LaAlO3 (perovskite, R-3c): electronic permittivity 4.51 (single crystal, FTIR reflectivity with factorized TO-LO fit).", "Measured on LaAlO3 (phase not stated): refractive index 4.98 (at 299792 nm, at 1 THz).", "Measured on LaAlO3 (R-3c): refractive index 2 (single crystal, at 611 nm).", "Measured on LaAlO3 (phase not stated): static permittivity 23 (298 K, approximate).", "Measured on LaAlO3 (perovskite, R-3c): static permittivity 23 (ceramic, at microwave frequency).", "Measured on LaAlO3 (R-3c): static permittivity 23.4 (single crystal, microwave)."], "ground_state": {"method": "r²SCAN", "program": "dft", "energy_above_hull_meV_per_atom": 0, "magnetic_order": "none"}, "notes_on_the_results": {"notes": ["The k-mesh may be coarse for the vibrations. It wasn't refined further, since a small error in their forces would change the static permittivity by under 4%.", "Of the 22.5 that the ions add to the mean permittivity, 6.48 comes from the vibration at 168 cm⁻¹ (kinetic energy 53% O, 34% La and 13% Al), 5.88 from that at 173 cm⁻¹ (52% O, 34% La and 14% Al) and 5.50 from that at 182 cm⁻¹ (51% O, 34% La and 14% Al). The polar vibrations' mean frequency, weighted by what each adds and taken over inverse squares, is 191 cm⁻¹.", "The lowest optical vibration's kinetic energy is 100% O, and the highest one's 100% O.", "The lowest frequency is too near zero to tell whether the crystal would distort, since for such a vibration a real one under 20 cm⁻¹ can't be told from an imaginary one.", "The structure's symmetry forbids piezoelectricity."]}, "run_times": {"this_property": ["r²SCAN DFPT Γ-point phonons, permittivity and Born charges with their ground state (10 atoms, 72 k-points, further k-points of its own for the field's response): 11 s on 16 vCPUs (AMD EPYC)."]}}